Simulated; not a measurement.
{"formula": "InBr", "space_group": "Cmcm", "property": "relaxed structure and ground state", "method": {"name": "rVV10", "program": "VASP 6.6.1", "in_general": "The crystal is relaxed with density functional theory in VASP, a plane-wave PAW code, using rVV10, a nonlocal van der Waals functional, with spin. DFT starts from a learned potential's guess (PET-MAD or PET-OMat) where that lies near the starting structure, and from the starting structure too where the guess goes far. A few collinear magnetic orders are tried wherever a moment survives, and the relaxation keeps the starting symmetry unless such an order lowers it. All this is at 0 K, for perfectly ordered crystals, without zero-point energy, spin–orbit coupling or a Hubbard U. VASP gives the energies, forces and stresses, and our own optimiser moves the atoms and the cell, with the stress corrected for the finite cutoff."}, "values": {"volume_Å3_per_atom": 33.01, "density_g_per_cm3": 4.9, "formation_energy_eV_per_atom": -0.741, "band_gap_eV": 1.12, "least_direct_gap_eV": 1.22, "magnetic_order": "none"}, "structure": {"cell": {"a": 4.534, "b": 12.456, "c": 4.676}, "sites": [["In", "4c", 0, 0.1073, 0.25], ["Br", "4c", 0, 0.3536, 0.25]], "relaxed_in": "rVV10", "starting_structure": "a measured one from the Crystallography Open Database", "before_relaxation": {"space_group": "Cmcm", "cell": {"a": 4.46, "b": 12.39, "c": 4.73}, "sites": [["In", "4c", 0, 0.114, 0.25], ["Br", "4c", 0, 0.34, 0.25]]}}, "measured": ["Measured at an unlisted temperature: a = 4.460 Å, b = 12.390 Å and c = 4.730 Å (Wyckoff, Crystal Structures, volume 1, 1963; COD 9008982). The relaxed volume is 1.0% larger. In the measured cell, the relaxed fractional coordinates put every atom within 0.17 Å of its measured place."], "notes_on_the_results": {"notes": ["Relaxed InBr: space group Cmcm, 4 atoms in the primitive cell, 33.01 Å³ per atom, 4.90 g/cm³", "Neighbours: In has 5 Br (1 at 3.07 and 4 at 3.29 Å) and 2 In at 3.55 Å [2 more Br at 3.89 Å]. Br has 5 In (1 at 3.07 and 4 at 3.29 Å).", "The strongest bonds, judged by their lengths, form layers, and the shortest contact between those is In–In at 3.55 Å.", "Formation energy: −0.741 eV per atom, from fcc In (space group Fm-3m, not its usual form) and solid Br₂ (space group Cmce).", "Magnetism: no moments survive from a start with parallel spins.", "Band gap (rVV10): 1.12 eV, indirect, from a point near k = (0.54, 0, 0) to a point near k = (0, 1, 0.35). The least direct gap is 1.22 eV, at a point near k = (0, 1, 0.35). Here k is in the reciprocal axes of the conventional cell."]}, "run_times": {"this_calculation": ["VASP, rVV10 single point (4 atoms, 36 k-points, spin-polarised, light settings): 31 s on 16 vCPUs (AMD EPYC).", "The learned potential PET-OMat, finite-difference Hessian to precondition DFT's relaxation, 2 runs (4 atoms): 9 to 10 s each on 4 vCPUs (Intel Xeon).", "VASP, rVV10 relaxation, 2 runs (4 atoms): 96 s (36 k-points, 5 steps) and 1.9 min (160 k-points, 4 steps) on 16 vCPUs (AMD EPYC).", "VASP, rVV10 single point with band energies (4 atoms, 72 k-points, bands at 152 k-points): 58 s on 16 vCPUs (AMD EPYC).", "Together these used 81 vCPU-minutes."]}}